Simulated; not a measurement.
{"formula": "Au2Ga13", "space_group": "P-1", "property": "relaxed structure and formation energy", "method": {"name": "r²SCAN", "program": "dft", "known_error": "On alloys and other crystals with few anions or none in our tests, it missed measured formation enthalpies by 0.05 eV per atom and volumes by 1.5% on average. Its competing phases and elements may have used any of our builds. Put on one zero, their energies agreed within 0.13 meV per atom in nine of ten, but about one magnetic run in fifty ended in another state."}, "notes": ["DFT took every step of the relaxation. No distortion of lower symmetry was looked for, except any that an order of spins or orbitals brings, so the crystal may be unstable against one.", "The values with spin–orbit coupling rest on a further run, with no atom moved. All the others leave it out.", "The hull is built from a list of measured and predicted phases of these elements, in the same method. Most of those were relaxed by a learned potential and then loosely by DFT, which in a few left the potential's cell as it was.", "In our tests the cohesive energies of 22 transition metals missed by 0.4 eV per atom on average, and a compound carries its elements' errors in proportion.", "The states at the Fermi level are averaged over about 0.1 eV.", "A label such as Ga1 counts that element's sites, in the structure's order.", "The formation energy is relative to fcc Au and α-Ga.", "Our list of phases has no other structure of this formula, so none was compared."], "caution": "Some of these results are doubtful; see the notes after them.", "structure": {"cell": {"a": 6.122, "b": 6.167, "c": 8.65, "alpha": 58.58, "beta": 85.39, "gamma": 81.36}, "sites": [["Au", "2i", 0.2059, 0.8173, 0.3648], ["Ga", "1a", 0, 0, 0], ["Ga", "2i", 0.0817, 0.4407, 0.6901], ["Ga", "2i", 0.1191, 0.313, 0.1566], ["Ga", "2i", 0.2079, 0.07, 0.5469], ["Ga", "2i", 0.3392, 0.6387, 0.885], ["Ga", "2i", 0.4352, 0.0718, 0.8389], ["Ga", "2i", 0.4681, 0.4232, 0.372]], "relaxed_in": "r²SCAN", "before_relaxation": {"source": "a calculated one from the Alexandria database", "space_group": "P-1", "cell": {"a": 5.276, "b": 6.524, "c": 8.788, "alpha": 70.18, "beta": 86.08, "gamma": 87.81}, "sites": [["Au", "2i", 0.2494, 0.8061, 0.3846], ["Ga", "1a", 0, 0, 0], ["Ga", "2i", 0.0522, 0.4647, 0.6911], ["Ga", "2i", 0.2128, 0.2277, 0.1892], ["Ga", "2i", 0.2342, 0.019, 0.6137], ["Ga", "2i", 0.273, 0.6449, 0.9212], ["Ga", "2i", 0.4473, 0.2028, 0.88], ["Ga", "2i", 0.4521, 0.399, 0.3737]]}}, "values": {"formation_energy_eV_per_atom": 0.013, "energy_above_hull_meV_per_atom": 103, "cohesive_energy_eV_per_atom": 2.9, "band_gap_eV": 0.0, "states_at_fermi_level_per_eV_per_atom": 0.35, "unenhanced_sommerfeld_coefficient_mJ_per_K2_per_mol_of_atoms": 0.82, "density_g_per_cm3": 7.84, "volume_Å3_per_atom": 18.37, "magnetic_order": "none", "formation_energy_with_spin_orbit_eV_per_atom": 0.005, "band_gap_with_spin_orbit_eV": 0.0, "states_at_fermi_level_with_spin_orbit_per_eV_per_atom": 0.35, "dimensions_of_bonding": 3, "is_polar": false, "nearest_neighbours_Å": {"Ga–Ga": 2.6, "Au–Ga": 2.61}, "neighbours": {"Au": "9 Ga at 2.61 to 3.05 Å", "Ga1": "8 Ga at 2.72 to 3.29 Å and 2 Au at 3.05 Å", "Ga2": "8 Ga at 2.62 to 3.19 Å and 2 Au at 2.70 and 2.76 Å", "Ga3": "10 Ga at 2.60 to 3.35 Å and 1 Au at 2.61 Å", "Ga4": "9 Ga at 2.61 to 3.23 Å and 2 Au at 2.68 and 2.74 Å", "Ga5": "9 Ga (6 at 2.60 to 2.81 and 3 at 3.16 to 3.35 Å)", "Ga6": "7 Ga at 2.60 to 3.32 Å and 1 Au at 2.64 Å", "Ga7": "10 Ga at 2.61 to 3.52 Å and 2 Au at 2.68 and 2.77 Å"}, "lowest_mixture_of_other_formulas": [{"formula": "Ga", "share_of_atoms": 0.6}, {"formula": "AuGa2", "space_group": "Fm-3m", "share_of_atoms": 0.4, "formation_energy_eV_per_atom": -0.225, "structure_is_from": "the Materials Project"}], "energy_above_that_mixture_meV_per_atom": 103}, "notes_on_the_results": {"notes": ["The crystal's relaxation moved far from the starting structure.", "Started from a learned potential's guess instead, DFT relaxes the crystal into another form, which isn't clearly lower.", "No moments survive from a start with parallel spins."]}, "run_times": {"relaxation_and_ground_state": ["The learned potential PET-MAD, first guess at the structure, which DFT may not use (15 atoms): 12 s on 4 vCPUs (Intel Xeon).", "r²SCAN single point (15 atoms, 36 k-points, spin-polarised): 26 s on 4 vCPUs (Intel Xeon).", "r²SCAN single point, 7 runs (15 atoms): from 10 s (120 k-points, light settings) to 35 s (336 k-points) on 16 vCPUs (Intel Xeon), summing to 2.1 min.", "r²SCAN relaxation, 6 runs (15 atoms): from 18 s (60 k-points, 6 steps) to 99 s (320 k-points, 8 steps) on 16 vCPUs (Intel Xeon), summing to 6.5 min.", "r²SCAN single point with band energies (15 atoms, 160 k-points, bands at 480 k-points): 62 s on 16 vCPUs (Intel Xeon).", "r²SCAN single point with density of states (15 atoms, 75 k-points, 600-point k-mesh for the density of states): 24 s on 16 vCPUs (Intel Xeon).", "r²SCAN+SOC single point with density of states (15 atoms, 75 k-points, 600-point k-mesh for the density of states): 2.8 min on 16 vCPUs (Intel Xeon).", "Together these used 3.5 vCPU-hours."]}}